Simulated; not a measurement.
{"formula": "Ba3Ni2Ga9", "space_group": "Immm", "property": "plasma frequency and Fermi velocity", "method": {"name": "r²SCAN", "program": "The DFT code and BoltzTraP2 26.3.1", "known_error": "In our tests on 28 metals, its plasma frequencies missed the measured ones by 13% in the median and were mostly too high, most of all in the magnets Fe and FeSn, at 1.7 and 2.6 times the measured."}, "notes": ["BoltzTraP2 interpolated the bands from 901 irreducible k-points. The sums over the Fermi surface are at 300 K, without spin–orbit coupling. The plasma frequency is Drude's, unscreened. All electrons are taken to have one mean free path λ, which isn't calculated. Correlations that make electrons heavier are left out."], "values": {"plasma_frequency_eV": 3.11, "rms_fermi_velocity_1e5_m_per_s": 4.47, "resistivity_times_mean_free_path_1e-16_ohm_m2": 25.1, "lowest_plasma_frequency_eV": 2.63, "highest_plasma_frequency_eV": 3.85, "resistivity_times_mean_free_path_along_best_axis_1e-16_ohm_m2": 17.5, "resistivity_times_mean_free_path_along_worst_axis_1e-16_ohm_m2": 34.7}, "structure": {"cell": {"a": 4.245, "b": 11.681, "c": 12.355}, "sites": [["Ba", "2a", 0, 0, 0], ["Ba", "4i", 0, 0, 0.2935], ["Ni", "4h", 0, 0.2168, 0.5], ["Ga", "2d", 0.5, 0, 0.5], ["Ga", "8l", 0, 0.2988, 0.1084], ["Ga", "8l", 0, 0.3157, 0.329]], "relaxed_in": "r²SCAN", "starting_structure": "a calculated one from the Alexandria database"}, "ground_state": {"method": "r²SCAN", "program": "dft", "energy_above_hull_meV_per_atom": 112, "magnetic_order": "none"}, "notes_on_the_results": {"notes": ["The plasma frequency is 3.85 eV along a, 2.71 along b and 2.63 along c, with a root mean square of 3.11. On their own k-mesh, these sums have 0.41 states per eV and atom at the Fermi level.", "The resistivity times λ is 17.5 × 10⁻¹⁶ Ω m² along a, 29.8 along b and 34.7 along c, with a harmonic mean of 25.1."]}, "run_times": {"this_property": ["r²SCAN single point with band energies, 7 runs (14 atoms, 160 k-points): from 8 s (bands at 60 k-points) to 74 s (bands at 901 k-points) on 16 vCPUs, summing to 4.1 min.", "BoltzTraP2, band interpolation and Boltzmann transport, 4 runs (14 atoms, 7 bands): from 3 s (60 irreducible k-points) to 5 s (901 irreducible k-points) on 4 vCPUs (AMD EPYC), summing to 15 s.", "Together these used 67 vCPU-minutes."]}}